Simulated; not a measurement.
{"formula": "Mg3(PO4)2", "space_group": "P2_1/c", "property": "lattice thermal conductivity", "of": {"temperature_K": 600}, "method": {"name": "the phonons' Boltzmann equation with three-phonon, four-phonon and isotope scattering, and wave-like tunnelling between branches, on forces from r²SCAN", "program": "The DFT code, phono3py 4.13 and FourPhonon 1.3, with our own scripts for the force constants", "known_error": "In our test of r²SCAN near 300 K on 44 crystals that are bonded in three dimensions, it lay typically 13% above single crystals' measured values and 50% above polycrystals', and one in ten was off by a factor of 2."}, "notes": ["The crystal is taken as perfectly ordered, and any mixing of its elements on one kind of site, as in a solid solution, would usually lower the conductivity, and greatly if their masses differ widely.", "The conductivity is a mean over directions, for the perfect lattice as it is at 0 K, whether or not that survives to this temperature.", "The force constants were fitted to the forces in 70 randomly displaced supercells, with Born charges found by perturbation theory with r²SCAN.", "The strongest bonds set the cubic forces' share, which says little of a loosely held atom.", "The carriers' medians are weighted by the heat that each mode carries, and that of the free path needn't be the product of the other two. These medians follow whichever modes still carry the heat, so more scattering can raise them.", "Branches are counted from the lowest at each wavevector.", "The phonons' mesh has 189 wavevectors, and a listed mode's share of the heat is that of all its equivalent wavevectors together. The modes nearest Γ also stand for the longer waves that the mesh misses, so their shares, and those of the lowest frequencies, depend on the mesh.", "Tunnelling between branches is in the conductivity, and is left out of the shares of the heat and of the medians.", "The grains' walls are taken to scatter every phonon. The values by axis within one grain have the bulk crystal's tunnelling.", "An element's sites are numbered in the order in which the structure lists them.", "Wavevectors q are in the reciprocal axes of the conventional cell.", "The remaining notes are on the crystal's structure and ground state.", "The gap in r²SCAN is typically 20 to 30% too narrow, by our tests."], "structure": {"cell": {"a": 5.899, "b": 4.735, "c": 10.198, "beta": 90.6}, "sites": [["Mg", "2a", 0, 0, 0], ["Mg", "4e", 0.2614, 0.0121, 0.7228], ["P", "4e", 0.2444, 0.5756, 0.903], ["O", "4e", 0.033, 0.7306, 0.8384], ["O", "4e", 0.2249, 0.2454, 0.3957], ["O", "4e", 0.2437, 0.6876, 0.0445], ["O", "4e", 0.442, 0.6911, 0.8231]], "relaxed_in": "r²SCAN", "starting_structure": "a calculated one from the Materials Project"}, "values": {"conductivity_W_per_m_K": 3.9, "conductivity_by_axis_W_per_m_K": {"a": 3.3, "b": 4.8, "c": 3.6}, "principal_conductivities_W_per_m_K": [2.8, 4.2, 4.8], "isotopically_pure_conductivity_W_per_m_K": 3.9, "conductivity_in_100_nm_grains_W_per_m_K": 3.3, "conductivity_by_axis_within_one_100_nm_grain_W_per_m_K": {"a": 2.8, "b": 4.0, "c": 3.1}, "frequency_below_which_heat_is_carried_in_100_nm_grains_cm-1": {"50%": 100, "90%": 243}, "percent_of_heat_by_the_lowest_three_branches_in_100_nm_grains": 63, "lattice_thermal_diffusivity_mm2_per_s": 1.2, "isochoric_heat_capacity_MJ_per_m3_K": 3.27, "heat_carriers": {"median_free_path_nm": 13, "median_speed_km_per_s": 3.9, "median_lifetime_ps": 3.1, "percent_of_heat_capacity_that_carries_half_the_heat": 0.8}, "frequency_below_which_heat_is_carried_cm-1": {"50%": 86, "90%": 222}, "percent_of_heat_by_frequency_cm-1": {"0 to 50": 11, "50 to 100": 46, "100 to 150": 24, "150 to 200": 7, "200 to 250": 4, "250 to 300": 2, "300 to 350": 1, "over 350": 5}, "percent_of_heat_by_branch": {"1": 23, "2": 27, "3": 19, "4": 8, "5": 5, "6": 2, "7 to 78": 17}, "modes_that_carry_the_most_heat": [{"branch": 3, "at": "q = (0, 1/9, 0)", "equivalent_wavevectors": 2, "frequency_cm-1": 66, "speed_km_per_s": 8.1, "lifetime_ps": 11, "percent_of_heat": 5.2}, {"branch": 2, "at": "q = (0, 1/9, 1/3)", "equivalent_wavevectors": 4, "frequency_cm-1": 63, "speed_km_per_s": 4.5, "lifetime_ps": 11, "percent_of_heat": 3.8}, {"branch": 2, "at": "q = (1/7, 1/9, 0)", "equivalent_wavevectors": 4, "frequency_cm-1": 55, "speed_km_per_s": 4.8, "lifetime_ps": 9.4, "percent_of_heat": 3.0}, {"branch": 3, "at": "q = (1/7, 0, 0)", "equivalent_wavevectors": 2, "frequency_cm-1": 58, "speed_km_per_s": 7.5, "lifetime_ps": 6.7, "percent_of_heat": 2.8}, {"branch": 2, "at": "q = (1/7, 0, 0)", "equivalent_wavevectors": 2, "frequency_cm-1": 34, "speed_km_per_s": 4.2, "lifetime_ps": 18, "percent_of_heat": 2.3}, {"branch": 3, "at": "q = (0, 0, 1/3)", "equivalent_wavevectors": 2, "frequency_cm-1": 79, "speed_km_per_s": 6.7, "lifetime_ps": 4.4, "percent_of_heat": 2.3}, {"branch": 3, "at": "q = (1/7, 1/9, 0)", "equivalent_wavevectors": 4, "frequency_cm-1": 82, "speed_km_per_s": 7.1, "lifetime_ps": 3.2, "percent_of_heat": 2.1}, {"branch": 2, "at": "q = (1/7, 1/9, 1/3)", "equivalent_wavevectors": 4, "frequency_cm-1": 69, "speed_km_per_s": 4.3, "lifetime_ps": 8.2, "percent_of_heat": 2.1}], "heat_capacity_weighted_anharmonic_linewidth_percent_of_frequency": 3.3, "cubic_forces_at_classical_thermal_displacements_percent_of_harmonic": 18, "four_phonon_percent_of_heat_carrying_phonons_scattering": 9, "tunnelling_percent_of_conductivity": 18}, "ground_state": {"method": "r²SCAN", "program": "dft", "energy_above_hull_meV_per_atom": 0, "magnetic_order": "none"}, "notes_on_the_results": {"notes": ["The direction of the lowest principal value lies 38° from the normal to b and c.", "The conductivity would be 10% higher without four-phonon scattering, and unchanged in the relaxation-time approximation.", "Our own correction for the longest sound waves, which phono3py's mesh samples poorly, gives 14% of the conductivity.", "Tunnelling isn't calculated again for the mean values without four-phonon scattering, with one isotope of each element and in grains, but is held at 0.69 W/(m K).", "By the fitted force constants, the lowest optical mode at Γ is 118 cm⁻¹, moving the atoms mostly along a, with 49% of its kinetic energy on O (14% on O4 and 13% on O1), 28% on P and 23% on Mg (15% on Mg1); and the lowest mode of the waves that double the cell, at q = (0, 0, 1/2), is 69 cm⁻¹, moving the atoms mostly along a, with 47% of its kinetic energy on O (13% on O4 and 12% on O1), 29% on Mg (20% on Mg2) and 24% on P.", "A separate calculation of its harmonic spectrum, by frozen waves, found no imaginary mode at its own wavevectors."]}, "run_times": {"this_property": ["Drawing of randomly displaced supercells: 2 s on 4 vCPUs (Intel Xeon).", "r²SCAN single point, 72 runs: from 10 s (130 atoms, 3 k-points) to 30 s (130 atoms, 6 k-points) on 16 vCPUs (AMD EPYC), summing to 18 min.", "r²SCAN single point, 2 runs (104 atoms, 2 k-points): 20 to 21 s each on 4 vCPUs (AMD EPYC).", "r²SCAN DFPT permittivity and Born charges with their ground state (26 atoms, 36 k-points, further k-points of its own for the field's response): 15 s on 16 vCPUs (AMD EPYC).", "phono3py and FourPhonon, phonon Boltzmann transport with three-phonon scattering and randomly sampled four-phonon processes, after a fit of force constants to given forces (26 atoms, 189 three-phonon q-points): 6.0 min on 16 vCPUs (Intel Xeon).", "Together these used 6.6 vCPU-hours."]}}